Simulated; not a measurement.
{"formula": "Ba3B2S6", "space_group": "C2/m", "property": "spin–orbit splittings at the band edges", "method": {"name": "r²SCAN with spin–orbit coupling", "program": "dft", "known_error": "In our tests on 11 semiconductors with no atom heavier than tellurium, r²SCAN's split-off energies were typically 5% under the measured ones (in Carrier and Wei, arXiv:cond-mat/0403409), while its gaps are usually too narrow, and its spin splittings have had only one test against measurement (Sakano et al., arXiv:1205.3005)."}, "notes": ["The bands, and so the gap, were made self-consistent with spin–orbit coupling, with no atom moved.", "The crystal has an inversion, which with time reversal keeps every level twofold, so no band's spins are split.", "Coordinates of k are in the reciprocal axes of the conventional cell.", "The remaining notes are on the crystal's structure and ground state.", "The gap in r²SCAN+rVV10 is typically 20 to 30% too narrow, by our tests."], "caution": "The crystal's structure or ground state is in some doubt; see the notes after the results.", "structure": {"cell": {"a": 7.243, "b": 6.671, "c": 12.168, "beta": 101.53}, "sites": [["Ba", "2a", 0, 0, 0], ["Ba", "4i", 0.1754, 0, 0.3542], ["B", "4i", 0.2562, 0, 0.7626], ["S", "4i", 0.3041, 0, 0.6179], ["S", "8j", 0.2023, 0.2325, 0.8254]], "relaxed_in": "r²SCAN+rVV10", "starting_structure": "a calculated one from the Alexandria database"}, "values": {"r²SCAN_gap_without_the_coupling_eV": 2.64, "r²SCAN_gap_with_the_coupling_eV": 2.64, "valence_top_at": "zone-boundary point k = (1, 0, −0.5)", "conduction_bottom_at": "near k = (0, 0.2, 0)", "valence_spin_splitting_meV": 0, "valence_spin_splitting_coefficient_α_eV_Å": 0, "conduction_spin_splitting_meV": 0, "conduction_spin_splitting_coefficient_α_eV_Å": 0}, "ground_state": {"method": "r²SCAN+rVV10", "program": "dft", "energy_above_hull_meV_per_atom": 64, "magnetic_order": "none"}, "notes_on_the_results": {"notes": ["Without the coupling, neither edge is a threefold level that lies clear of the other bands, so no split-off energy is given.", "The remaining notes are on the crystal's structure and ground state.", "Another structure of this formula, one built by analogy with a form of Sr₃B₂S₆, in space group C2/c, lies 53 meV per atom below the crystal."]}, "run_times": {"this_property": ["r²SCAN single point, 2 runs (11 atoms): 8 s (36 k-points) and 17 s (147 k-points) on 4 vCPUs (AMD EPYC).", "r²SCAN single point with band energies (11 atoms, 36 k-points, bands at 77 k-points): 8 s on 16 vCPUs (AMD EPYC).", "r²SCAN single point with band energies, 2 runs (11 atoms, 36 k-points): 10 s (bands at 23 k-points) and 11 s (bands at 16 k-points) on 4 vCPUs (AMD EPYC).", "r²SCAN+SOC single point with band energies (11 atoms, 36 k-points, with a search for the band edges over many further k-points): 14 s on 16 vCPUs (AMD EPYC).", "Together these used 8.9 vCPU-minutes."]}}